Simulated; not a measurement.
{"material": "amorphous In₈₁Ge₁₉ oxide", "nominal_atomic_percent": {"Ge": 7.32, "In": 31.21, "O": 61.46}, "how_its_cells_were_made": "The learned potential PET-MAD-S 1.6 cooled 6 melts of about 102 atoms (starting temperature 3000 to 3500 K) at 67 to 77 K/ps, with its pressure corrected to DFT's, to 45% of their starting temperature, and then to 300 K in a few ps. VASP, in r²SCAN+rVV10 without spin, then relaxed each glass's atoms and volume at 0 K. Springs kept the hot anions from pairing. So fast a quench leaves more disorder than a real glass has, and the composition may really crystallise or unmix.", "cell": "Number 3 of 6. One cell's values scatter about the glass's.", "atoms_in_the_cell": {"Ge": 7, "In": 32, "O": 62}, "structure": {"method": "A learned potential's quench, last relaxed in r²SCAN+rVV10 by our DFT code.", "cubic_cell_side_angstrom": 10.863, "positions_angstrom": {"Ge": [[0.43, 5.94, 10.06], [7.11, 9.8, 1.79], [1.15, 5.05, 6.9], [8.43, 2.0, 3.87], [2.28, 10.62, 3.56], [6.93, 5.27, 6.56], [2.52, 8.51, 7.01]], "In": [[4.17, 0.64, 8.32], [1.51, 2.53, 9.26], [5.51, 8.39, 7.75], [6.49, 6.46, 10.56], [4.02, 5.99, 4.79], [3.13, 8.11, 10.05], [9.48, 7.34, 2.22], [7.62, 0.07, 7.2], [9.44, 4.95, 4.42], [6.74, 3.23, 8.9], [5.78, 2.66, 5.47], [9.35, 4.24, 0.66], [2.33, 2.38, 5.68], [0.06, 10.13, 8.01], [9.23, 0.94, 10.43], [4.21, 8.06, 2.24], [5.24, 10.52, 5.01], [3.75, 2.78, 2.74], [3.77, 4.82, 0.11], [9.44, 6.65, 7.6], [4.4, 0.06, 0.3], [6.49, 5.0, 2.88], [6.48, 2.26, 0.98], [10.34, 10.28, 4.66], [7.4, 7.95, 4.59], [8.73, 8.73, 9.78], [1.19, 7.74, 4.41], [0.47, 2.15, 2.72], [9.78, 2.35, 7.03], [1.3, 5.22, 2.33], [1.25, 10.71, 0.48], [4.12, 5.17, 7.93]], "O": [[0.71, 3.36, 7.12], [8.15, 6.23, 3.39], [4.94, 1.22, 1.92], [9.65, 0.89, 3.27], [0.94, 6.14, 8.23], [5.58, 9.32, 1.11], [0.06, 4.18, 10.05], [0.01, 1.57, 0.72], [7.97, 4.94, 7.97], [2.22, 0.89, 2.22], [5.44, 6.35, 6.5], [5.62, 3.87, 7.13], [5.6, 0.84, 6.81], [3.94, 9.5, 6.63], [7.17, 1.22, 4.78], [1.85, 3.33, 3.87], [5.49, 4.91, 9.58], [5.53, 6.98, 3.6], [9.37, 8.6, 4.0], [6.99, 7.71, 9.06], [2.55, 1.56, 7.53], [7.86, 2.14, 7.54], [4.61, 9.71, 9.34], [4.09, 1.54, 4.64], [4.55, 6.85, 0.48], [7.26, 4.31, 5.09], [5.26, 3.97, 1.46], [2.87, 9.34, 0.87], [2.65, 0.89, 10.16], [7.66, 3.05, 2.67], [7.68, 5.48, 0.99], [1.82, 9.07, 8.55], [8.04, 6.63, 6.05], [0.99, 9.45, 3.16], [9.73, 6.76, 9.67], [8.21, 8.56, 1.08], [2.03, 6.41, 10.68], [2.74, 6.68, 3.15], [1.32, 0.69, 4.74], [9.55, 2.91, 4.96], [5.46, 1.73, 9.87], [10.49, 9.9, 10.3], [7.71, 0.46, 1.18], [9.66, 0.27, 6.42], [2.9, 4.06, 9.21], [8.12, 2.82, 10.55], [0.03, 6.35, 3.55], [1.01, 9.13, 6.08], [4.79, 4.15, 4.11], [10.62, 5.68, 6.03], [10.29, 3.95, 2.52], [10.66, 6.09, 0.99], [6.75, 9.66, 3.5], [9.43, 8.72, 7.75], [3.71, 7.27, 8.22], [6.66, 9.27, 6.18], [3.72, 9.63, 3.77], [10.67, 1.32, 8.74], [2.54, 7.12, 5.88], [2.78, 4.63, 6.27], [7.96, 10.62, 9.23], [2.45, 3.82, 1.36]]}}, "density": {"method": "The volume that VASP's r²SCAN+rVV10 gave after the learned potential's quench.", "known_error": "It was 4% from the measured density (root mean square) in 45 oxide glasses and dense films.", "g_per_cm3": 6.7}, "thermal_conductivity": {"method": "Calculated by the harmonic theory of Allen and Feldman, in r²SCAN+rVV10 without spin, by our plane-wave PAW DFT code. That relaxed the cell's atoms again at its volume, to 0.003 eV/Å, and found its force constants by perturbation theory, at 500 eV and Γ. They were interpolated to 4×4×4 wavevectors, with the long-ranged forces of the Born charges. A mode's diffusivity sums its couplings to the others by the heat flux, and we gave that sum's delta function a Gaussian's standard deviation of 1 meV, which is four spacings of the lower half of the modes. The modes have Bose–Einstein statistics, and the structure is frozen at every temperature. Anharmonicity, the long free paths of sound waves, any electrons' heat and a film's interfaces are left out.", "known_error": "It usually reads low, and it failed its check on films. For about 55 bulk oxide glasses at room temperature, it gave a median 0.8 of the measured value, and 0.65 to 1.1 for eight in ten. About a quarter of those were measured as diffusivities, which we multiplied by our own heat capacities. For 19 oxide and nitride films the median was 0.8 too, but that range was 0.5 to 1.6, and it predicted the changes between one laboratory's films no better than assuming none. In–Zn and In–Ga–Zn oxides read 0.45 to 0.75, and no oxide of Hf or Zr could be checked. Other temperatures are nearly unchecked, and the cold values can be much lower still, as Si₃N₄'s was at 100 K.", "at_300_k_w_per_m_k": 0.806, "along_x_y_and_z_at_300_k_w_per_m_k": [0.812, 0.787, 0.819], "by_temperature_w_per_m_k": {"100 K": 0.45, "150 K": 0.595, "200 K": 0.694, "250 K": 0.761, "300 K": 0.806, "400 K": 0.861, "500 K": 0.89, "600 K": 0.907}}, "dielectric_response": {"method": "Perturbation theory in r²SCAN+rVV10 by our DFT code, on a shifted 2×2×2 mesh, with the ions' part from the harmonic modes at Γ. One soft mode can dominate that part in a cell.", "known_error": "These weren't themselves checked against measurements. In 356 oxide cells both constants were a median 2% above those of a method in VASP, whose static constant erred by about 25% against measured oxides. That one was 1.6 to 1.8 times too high for five of nine films with much La or Zr, and only 0.4 to 0.6 of the four highest measured constants, those of Nb₂O₅, SrTa₂O₆, LaLuO₃ and a bismuth borate.", "electronic_dielectric_constant": 4.33, "static_dielectric_constant": 16.4, "mean_born_charges_e": {"Ge": 3.49, "In": 3.33, "O": -2.11}}, "run_times": ["r²SCAN+rVV10 relaxation, perturbation theory with a field and Allen–Feldman sums in our DFT code (101 atoms): 725 s on 16 vCPUs (AMD EPYC)."]}